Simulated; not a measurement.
{"formula": "Ce2PH2I", "space_group": "P-3m1", "property": "band gap", "method": {"name": "HSE06, without phonons or spin–orbit coupling", "program": "dft", "known_error": "We have no test on such magnets, and in our tests on 44 magnetic insulators of 3d metals HSE06 missed the measured gap by 0.7 eV on average."}, "notes": ["Whether the gap is direct is judged in the zone of the magnetic cell, which is twice as large as the crystal's primitive cell and folds its bands.", "Spin–orbit coupling, which is left out, splits a partly filled f shell, and may change this gap markedly.", "The remaining notes are on the crystal's structure and ground state.", "r²SCAN leaves the 4f electron of trivalent Ce at the Fermi level, which can make an insulator a metal. A partly filled 4f shell has several states in r²SCAN, and a calculation can end in one that is up to 0.1 eV per atom above the lowest.", "r²SCAN can choose the wrong magnetic order, or give one to a crystal that really has none."], "caution": "The crystal's structure or ground state is in some doubt; see the notes after the results.", "structure": {"cell": {"a": 4.098, "c": 8.588}, "sites": [["Ce", "2d", "1/3", "2/3", 0.2056], ["P", "1a", 0, 0, 0], ["H", "2d", "1/3", "2/3", 0.7623], ["I", "1b", 0, 0, 0.5]], "relaxed_in": "r²SCAN", "starting_structure": "a calculated one from the Alexandria database"}, "values": {"band_gap_eV": 1.72, "gap_type": "indirect, but nearly direct", "least_direct_gap_eV": 1.74, "band_gap_with_spin_orbit_eV": null}, "ground_state": {"method": "r²SCAN", "program": "dft", "energy_above_hull_meV_per_atom": 12, "band_gap_eV": 0.55, "band_gap_with_spin_orbit_eV": 0.52, "magnetic_order": "antiferromagnetic", "kind_of_order_is_decided_in_this_method": false}, "notes_on_the_results": {"notes": ["HSE06 with spin–orbit coupling isn't set up here for magnets. The change that the coupling makes in r²SCAN would leave a gap of 1.68 eV, but what it does to this partly filled shell there needn't hold in HSE06.", "The remaining notes are on the crystal's structure and ground state.", "The magnetic order is undecided, since the states that were compared may fill their orbitals differently.", "A run with spin–orbit coupling can settle in several states, so it was started both afresh and from the saved density of a run without the coupling. The start from the density gives the values with the coupling, since it ended 27 meV per Ce atom below the fresh start, which had a gap of 0.50 eV. The run without the coupling on the same k-mesh was started from the saved density too, since a fresh one doesn't reliably find the ground state. These starts can't rule out a still lower state. Each run that read the density was on the DFT code, and its time includes a repeat of the run that saved it."]}, "run_times": {"this_property": ["HSE06 single point with band energies (12 atoms, 36 k-points, bands at 4 k-points, spin-polarised): 4.2 min on 16 vCPUs (AMD EPYC)."]}}